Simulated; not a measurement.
{"formula": "BaIrO3", "space_group": "C2/m", "property": "magnetic moments under pressure", "method": {"name": "r²SCAN, from cells of slightly less and more volume with the shape and atoms relaxed, at 0 K", "program": "dft", "known_error": "In our tests of r²SCAN on three strongly magnetic metals, the net moment's fall with pressure was within 12% of the measured one in two of them, but three times too small in YFe₂, and in 29 crystals whose d ln m/d ln V was 1 or more, another meta-GGA found no magnetic order in half, and typically differed by a factor of two in the rest."}, "notes": ["The values leave out spin–orbit coupling.", "The remaining notes are on the crystal's structure and ground state.", "A real form can lie above another if it is made at high pressure or temperature. DFT can also misrank two forms, as r²SCAN puts rutile above anatase, and hcp Co above bcc.", "Without a U, r²SCAN can turn an insulating oxide or halide with moments into a metal.", "r²SCAN can give a metal moments that are too large, or that the real one lacks, and can choose the wrong order."], "caution": "Some of these results are doubtful; see the notes after them.", "structure": {"cell": {"a": 10.083, "b": 5.759, "c": 14.894, "beta": 103.37}, "sites": [["Ba", "4i", 0.1339, 0, 0.426], ["Ba", "4i", 0.2708, 0, 0.7488], ["Ba", "4i", 0.3525, 0, 0.0765], ["Ir", "2a", 0, 0, 0], ["Ir", "2d", 0, 0.5, 0.5], ["Ir", "4i", 0.0366, 0, 0.174], ["Ir", "4i", 0.4222, 0, 0.3257], ["O", "4i", 0.1425, 0, 0.9239], ["O", "4i", 0.2146, 0, 0.27], ["O", "4i", 0.3855, 0, 0.596], ["O", "8j", 0.0471, 0.251, 0.7616], ["O", "8j", 0.1023, 0.232, 0.0935], ["O", "8j", 0.1137, 0.2601, 0.5836]], "relaxed_in": "r²SCAN", "starting_structure": "a measured one from the Crystallography Open Database"}, "values": {"log_moment_slope_with_log_volume": 1.46, "hydrostatic_bulk_modulus_GPa": 118}, "ground_state": {"method": "r²SCAN", "program": "dft", "energy_above_hull_meV_per_atom": 11, "magnetic_order": "antiferromagnetic", "kind_of_order_is_decided_in_this_method": false}, "notes_on_the_results": {"notes": ["With 2% less and more volume (steps of 0.02 in ln V), and the shape and atoms relaxed, in the same magnetic order, the pressure changes by +2.50 and −2.23 GPa, which is a bulk modulus of 118 GPa. Each 1% of volume changes a by 0.42%, b by 0.35% and c by 0.22%, and the angles too.", "The integral of the spin density's size, which is 0.08 μB per atom, changes by −2.47% when squeezed and by +3.39% when stretched, so d ln m/d ln V is 1.46.", "Its elastic constants didn't settle whether the structure is mechanically stable, and these results are for it with its symmetry kept.", "The remaining notes are on the crystal's structure and ground state.", "The crystal lies 11 meV per atom above another structure of this formula, one from our own calculations in space group Pnma.", "The magnetic order is undecided, since the lowest states are too close to rank with confidence."]}, "run_times": {"this_property": ["r²SCAN relaxation in a fixed cell, 9 runs (30 atoms, 243 k-points, spin-polarised): from 8.3 min (5 steps) to 16 min (8 steps) on 16 vCPUs (AMD EPYC), summing to 1.7 h."]}}